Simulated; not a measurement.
{"formula": "SrLaPt2P2", "space_group": "P6_3/mmc", "property": "relaxed structure and formation energy", "method": {"name": "r²SCAN", "program": "our DFT code", "known_error": "On compounds other than oxides and halides in our tests, it missed measured formation enthalpies by 0.06 eV per atom and volumes by 1.6% on average. Its competing phases and elements may have used any of our builds. Put on one zero, their energies agreed within 0.13 meV per atom in nine of ten, but about one magnetic run in fifty ended in another state."}, "notes": ["A learned potential took the relaxation's first steps, and DFT finished it. No distortion of lower symmetry was looked for, except any that an order of spins or orbitals brings, so the crystal may be unstable against one.", "The values with spin–orbit coupling rest on a further run, with no atom moved. All the others leave it out. In our tests on six compounds, our DFT code and VASP differed by 0.01 eV per atom on average in the coupling's effect on the formation energy.", "The hull is built from a list of measured and predicted phases of these elements, in the same method. Most of those were relaxed by a learned potential and then loosely by DFT, which in a few left the potential's cell as it was.", "In our tests the cohesive energies of 22 transition metals missed by 0.4 eV per atom on average, and a compound carries its elements' errors in proportion.", "The states at the Fermi level are averaged over about 0.1 eV.", "Our list of phases has no other structure of this formula, so none was compared."], "values": {"formation_energy_eV_per_atom": -1.41, "energy_above_hull_meV_per_atom": 0, "cohesive_energy_eV_per_atom": 5.39, "band_gap_eV": 0.0, "states_at_fermi_level_per_eV_per_atom": 0.21, "unenhanced_sommerfeld_coefficient_mJ_per_K2_per_mol_of_atoms": 0.5, "density_g_per_cm3": 8.69, "volume_Å3_per_atom": 21.61, "magnetic_order": "none", "formation_energy_with_spin_orbit_eV_per_atom": -1.398, "band_gap_with_spin_orbit_eV": 0.0, "states_at_fermi_level_with_spin_orbit_per_eV_per_atom": 0.22, "dimensions_of_bonding": 3, "is_polar": false, "nearest_neighbours_Å": {"Pt–P": 2.41, "La–P": 3.16, "Sr–Pt": 3.26}, "neighbours": {"Sr": "6 Pt at 3.26 Å and 6 P at 3.30 Å [SrP₆ trigonal prism]", "La": "6 P at 3.16 Å and 6 Pt at 3.20 Å [LaP₆ octahedron, angles 82 to 98°]", "Pt": "3 P at 2.41 Å, 3 La at 3.20 Å and 3 Sr at 3.26 Å [PtP₃ trigonal plane]", "P": "3 Pt at 2.41 Å, 3 La at 3.16 Å and 3 Sr at 3.30 Å"}, "lowest_mixture_of_other_formulas": [{"formula": "LaPtP", "space_group": "P6_3/mmc", "share_of_atoms": 0.5, "formation_energy_eV_per_atom": -1.553, "structure_is_from": "the Materials Project"}, {"formula": "SrPtP", "space_group": "P2_13", "share_of_atoms": 0.5, "formation_energy_eV_per_atom": -1.261, "structure_is_by_analogy": true}], "energy_above_that_mixture_meV_per_atom": -3}, "structure": {"cell": {"a": 4.172, "c": 17.205}, "sites": [["Sr", "2b", 0, 0, 0.25], ["La", "2a", 0, 0, 0], ["Pt", "4f", "1/3", "2/3", 0.1224], ["P", "4f", "1/3", "2/3", 0.6192]], "relaxed_in": "r²SCAN", "before_relaxation": {"source": "a calculated one, made by putting other elements into a structure from the Materials Project or the Crystallography Open Database and relaxing it with the learned potential PET-OMat", "space_group": "P6_3/mmc", "cell": {"a": 4.188, "c": 17.287}, "sites": [["Sr", "2b", 0, 0, 0.25], ["La", "2a", 0, 0, 0], ["Pt", "4f", "1/3", "2/3", 0.1226], ["P", "4f", "1/3", "2/3", 0.6186]]}}, "notes_on_the_results": {"notes": ["Through its 6 P, Sr shares faces with 2 La, edges with 6 Sr and 6 Pt, and corners with 12 La and 6 Pt. Through its 6 P, La shares faces with 2 Sr, edges with 6 La and 6 Pt, and corners with 12 Sr and 6 Pt. Through its 3 P, Pt shares edges with 3 Sr and 3 La, and corners with 3 Sr, 3 La and 6 Pt (Pt–P–Pt 120°).", "The formation energy is relative to fcc Sr (ferromagnetic in r²SCAN, unlike the real metal; the moments lower that metal by about 8 meV per Sr atom), double hcp La, fcc Pt and black P (measured enthalpies usually start from red P or else from white P, which lies higher).", "No lower state came from starting with parallel spins."]}, "run_times": {"relaxation_and_ground_state": ["The learned potential PET-MAD, first guess at the structure, which DFT may not use (12 atoms): 14 s on 4 vCPUs (Intel Xeon).", "Our DFT code, r²SCAN single point, 5 runs (12 atoms): from 11 s (162 k-points, light settings) to 17 s (162 k-points, spin-polarised, light settings) on 4 vCPUs (AMD EPYC), summing to 77 s.", "Our DFT code, r²SCAN relaxation (12 atoms, 243 k-points, 4 steps): 10 s on 16 vCPUs (AMD EPYC).", "Our DFT code, r²SCAN single point with band energies (12 atoms, 300 k-points, bands at 96 k-points): 13 s on 16 vCPUs (AMD EPYC).", "Our DFT code, r²SCAN single point with density of states (12 atoms, 98 k-points, 784-point k-mesh for the density of states): 22 s on 4 vCPUs (AMD EPYC).", "Our DFT code, r²SCAN+SOC single point with density of states (12 atoms, 98 k-points, 784-point k-mesh for the density of states): 24 s on 16 vCPUs (AMD EPYC).", "Together these used 20 vCPU-minutes."]}}